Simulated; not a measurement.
{"guest": "Zn", "face": "tetragonal MoSi₂(112)", "about": "Zn in place of Mo, from the face inwards. That bears on whether it gathers at the face of a growing film of MoSi2, or is buried in it. The face was cut from the crystal with a = 3.22, c = 7.87 Å, with Si outermost. Its outer atoms shift off their symmetric places, in patterns that lie within 0.02 eV a cell of one another.", "method": "Plane-wave PAW DFT in VASP 6.6.1, with its usual datasets at 450 eV. rev-vdW-DF2 made the structures, from the proposals of the learned potential PET-MAD. RPBE, BEEF-vdW and r²SCAN+rVV10 are single points on those, with all lengths scaled to each one's own lattice. The face is an ideal one, in a small cell with no other defect, and energies are electronic unless they say otherwise. The slab is Mo20Si48, 10.3 Å thick with its lowest 20 atoms held, in a cell of 0.83 nm² by 24 Å. Its k-mesh is 3×2 shifted for structures and 4×4 shifted for energies, which are extrapolated from a Gaussian smearing of 0.2 eV, and have a dipole correction. The slab's runs have no spin, and each state was tested for a magnet from one start in rev-vdW-DF2. As the clean slab relaxed, an atom moved by 0.34 Å from the ideal cut. Against rev-vdW-DF2's, lengths are +0.5% in RPBE, +0.0% in BEEF-vdW, -0.5% in r²SCAN+rVV10. The guest is counted from solid Zn, and the atom that it replaces from solid Mo, which needn't be in equilibrium with this compound.", "search": "One Mo atom was replaced in each of 3 of its planes. At each site, PET-MAD relaxed 32 starts up to 1.5 Å off the site, and DFT the lowest one or two that stayed within 2.4 Å of it and left the other atoms on theirs. Any structure in which whole planes of the film had slid was set aside, even if lower, since these values are for the unfaulted film. The guest may be lower between the atoms, on top of the face, or where a neighbour has filled the site, none of which is sought here, and nor is any barrier.", "known_errors": ["Our check against measurements, mostly quoted ones, had only lone atoms in pure metals, with no halogen and only two on a lattice site. It added the interstitials' zero-point energies. For the deepest H's energy against the enthalpy of solution in the bulk, in 14 cases (H), rev-vdW-DF2 was off by a mean 0.11 eV (24% of their mean size), and by 21% in the changes between them, which met our mark. The first figure is 42% in RPBE, 52% in BEEF-vdW and 23% in r²SCAN+rVV10. For the face's state against the deepest, beside the enthalpy of segregation, in 15 cases (C, S, Si and H), rev-vdW-DF2 was off by a mean 0.29 eV (23% of their mean size), and by 56% in the changes between them, which missed our mark. The first figure is 25% in RPBE, 25% in BEEF-vdW and 30% in r²SCAN+rVV10. Those on a lattice site were off by 0.70 eV (50%) and 0.75 eV (79%), against measurements that we had marked beforehand as weak.", "In random samples, the differences between a case's states and tops moved by a mean 0.01 eV (1% of their mean size) and at most 0.10 eV, in 174 cases, with two more k-points each way in rev-vdW-DF2. Lone atoms' formation energies then moved by a mean 0.01 eV (1% of their mean size) and at most 0.14 eV, in 171 cases. The Bader charges' grid wasn't tested.", "Our DFT code, a second code with its own datasets, differed on the energies between states and tops by a mean 0.02 eV (1% of their mean size) and at most 0.14 eV, in 122 cases, and in r²SCAN+rVV10 by a mean 0.02 eV (1% of their mean size) and at most 0.15 eV, in 122 cases. It didn't repeat the formation energies.", "On lattice sites, a larger slab moved those differences in rev-vdW-DF2 by a mean 0.11 eV (13% of their mean size) and at most 0.53 eV, in 18 cases, and the formation energies by a mean 0.09 eV (5% of their mean size) and at most 0.59 eV, in 20 cases.", "Between the atoms, a larger slab moved those differences in rev-vdW-DF2 by a mean 0.08 eV (4% of their mean size) and at most 0.37 eV, in 9 cases, and the formation energies by a mean 0.05 eV (4% of their mean size) and at most 0.20 eV, in 9 cases.", "With three times the starts, on the same potential, 1 of 119 states and 1 of 15 tops were new or over 0.05 eV lower."], "sites": [{"site_under_the_outermost_atoms_Å": 1.1, "the_guest_lies": "beside or over the vacancy, rather than in it", "formation_energy_eV": {"rev-vdW-DF2": 2.66, "RPBE": 2.74, "BEEF-vdW": 2.78, "r²SCAN+rVV10": 3.04, "range": "0.38 eV, 14% of their mean size", "signs": "agree"}, "energy_over_that_at_5.0_Å_eV": {"rev-vdW-DF2": -0.66, "RPBE": -0.6, "BEEF-vdW": -0.69, "r²SCAN+rVV10": -0.67, "range": "0.09 eV, 14% of their mean size", "signs": "agree"}, "in_rev-vdW-DF2": {"move_off_the_site_Å": 1.61, "height_over_the_clean_face's_outermost_atoms_Å": 0.44, "nearest_neighbours_Å": {"Si": [2.44, 2.45, 2.6, 2.66]}, "bader_charge_e": 0.21, "largest_move_of_a_film_atom_Å": 0.84, "it_and_its_neighbours_Å": "Zn 0.00 0.00 0.44; Si 2.18 -0.71 -0.39; Si -0.63 2.31 -0.07; Si -0.82 -2.47 0.50; Si -2.36 -0.79 -0.50"}}, {"site_under_the_outermost_atoms_Å": 3.1, "the_guest_lies": "in the site", "formation_energy_eV": {"rev-vdW-DF2": 2.9, "RPBE": 2.92, "BEEF-vdW": 3.04, "r²SCAN+rVV10": 3.24, "range": "0.34 eV, 11% of their mean size", "signs": "agree"}, "energy_over_that_at_5.0_Å_eV": {"rev-vdW-DF2": -0.43, "RPBE": -0.43, "BEEF-vdW": -0.43, "r²SCAN+rVV10": -0.47, "range": "0.04 eV, 9% of their mean size", "signs": "agree"}, "in_rev-vdW-DF2": {"move_off_the_site_Å": 0.15, "height_over_the_clean_face's_outermost_atoms_Å": -3.21, "nearest_neighbours_Å": {"Si": [2.55, 2.56, 2.6, 2.62, 2.63, 2.64, 2.75, 2.75, 2.95, 3.03], "Mo": [3.09, 3.09]}, "bader_charge_e": 0.13, "largest_move_of_a_film_atom_Å": 0.28, "it_and_its_neighbours_Å": "Zn 0.00 0.00 -3.21; Si -0.02 -0.01 -0.66; Si 0.00 -0.01 -5.77; Si 0.00 -2.30 -4.42; Si 0.00 2.35 -4.36; Si -2.32 1.16 -3.69; Si 2.32 1.16 -3.69; Si -2.37 -1.14 -2.43; Si 2.38 -1.14 -2.43; Si 0.00 -2.33 -1.41; Si 0.00 2.42 -1.38; Mo -2.25 -1.11 -5.01; Mo 2.26 -1.11 -5.01"}}, {"site_under_the_outermost_atoms_Å": 5.0, "the_guest_lies": "in the site", "formation_energy_eV": {"rev-vdW-DF2": 3.33, "RPBE": 3.34, "BEEF-vdW": 3.47, "r²SCAN+rVV10": 3.71, "range": "0.38 eV, 11% of their mean size", "signs": "agree"}, "in_rev-vdW-DF2": {"move_off_the_site_Å": 0.03, "height_over_the_clean_face's_outermost_atoms_Å": -5.01, "nearest_neighbours_Å": {"Si": [2.64, 2.65, 2.67, 2.67, 2.68, 2.68, 2.68, 2.7, 2.71, 2.72], "Mo": [3.18, 3.2, 3.2]}, "bader_charge_e": 0.2, "largest_move_of_a_film_atom_Å": 0.19, "it_and_its_neighbours_Å": "Zn 0.00 0.00 -5.01; Si -0.01 0.00 -7.64; Si -0.02 -0.02 -2.35; Si 2.32 1.13 -5.68; Si 2.32 -1.13 -4.32; Si -2.33 -1.13 -4.32; Si -2.34 1.12 -5.68; Si -0.01 2.30 -3.63; Si -0.01 -2.33 -3.65; Si -0.01 -2.31 -6.43; Si -0.01 2.33 -6.40; Mo 2.25 1.12 -3.07; Mo -2.28 1.12 -3.07; Mo 2.26 -1.13 -6.97"}}], "doubts": ["Some of these results are doubtful; see the notes after them."], "notes_on_the_results": {"doubts": ["The state at 1.1 Å isn't the lowest that was found. A structure with one of the film's atoms moved by over 1.5 Å lies 0.10 eV lower, in rev-vdW-DF2 on the structures' mesh, and such structures weren't sought for themselves."]}, "run_times": ["rev-vdW-DF2 single points on a crystal at several volumes in VASP, 3 runs (1 to 3 atoms): 353 to 471 s each on 16 vCPUs (AMD EPYC).", "RPBE single points on a crystal at several volumes in VASP, 3 runs (1 to 3 atoms): 25 to 72 s each on 16 vCPUs (AMD EPYC).", "BEEF-vdW single points on a crystal at several volumes in VASP, 3 runs (1 to 3 atoms): 263 to 454 s each on 16 vCPUs (AMD EPYC, Intel Xeon).", "r²SCAN+rVV10 single points on a crystal at several volumes in VASP, 3 runs (1 to 3 atoms): 94 to 568 s each on 16 vCPUs (AMD EPYC).", "a search with the learned potential PET-MAD, 4 runs (68 atoms): 48 to 85 s each on 16 vCPUs (AMD EPYC, Intel Xeon).", "rev-vdW-DF2 relaxation of a slab in VASP, with the learned potential PET-MAD choosing the steps, 8 runs (68 atoms): 604 to 1,164 s each on 16 vCPUs (AMD EPYC, Intel Xeon).", "rev-vdW-DF2 single point on a slab in VASP, with Bader's charges by critic2, 4 runs (68 atoms): 613 to 947 s each on 16 vCPUs (AMD EPYC, Intel Xeon).", "RPBE, BEEF-vdW and r²SCAN+rVV10 single points on a slab in VASP, 4 runs (68 atoms): 3,003 to 6,543 s each on 16 vCPUs (AMD EPYC).", "rev-vdW-DF2 test for spin in VASP, 4 runs (68 atoms): 1,069 to 1,498 s each on 16 vCPUs (AMD EPYC, Intel Xeon)."]}